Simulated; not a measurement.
{"subject": "A step of wet etching: the Ge–Ge bond of Ge(GeH₃)F₂–GeH₃, attacked in water by OH⁻, with 3 further water molecules", "context": "The cluster is a free molecule that stands for one site of germanium, with no lattice to hold it. The etchant is met in TMAH, KOH and ammonia baths. Clusters and etchants are crossed systematically, so this needn't be a workable etch, and one step's rate isn't a film's etch rate.", "cluster_smiles": "[F][Ge:1]([F])([GeH3])[GeH3:2]", "etchant_smiles": "[OH-:3]", "numbered_atoms": "1 is the centre, 2 leaves it, and 3 or an atom like it attacks. Protons on N, O, S and halogens are free to move, so the names are of the starting forms.", "total_charge": -1, "method": {"search": "A learned potential (OrbMol-v2), with a correction for the solvent that we fitted to DFT, searched at random for the complexes, intermediates and saddles, with protons passing directly or by way of the other molecules. It kept only paths on which the named etchant breaks the named bond, though a water may bind the centre too, and which leave the cluster's other bonds whole. So an attack by another of the molecules, on another bond or on a capping group may be faster. Most of that search ran on a quicker network that we taught to copy the potential, which then refined the lowest. All structures are closed shells, so no path by way of radicals, or of the solid's own electrons and holes, was searched.", "structures_and_vibrations": "B3LYP-D4 in PySCF, in a C-PCM continuum of water with SMD's radii (but at least 2 Å for metals), then converged the lowest candidates, followed each saddle downhill to both its ends by relaxations in short steps, and gave the vibrations, by differences of its forces. Its basis is def2-SVP on H to F, and def2-TZVP on heavier atoms without the main groups' f functions, with diffuse functions on N, chalcogens and halogens. Every structure, vibration and energy here is from DFT or beyond. ", "energies": "Final energies are single points by PySCF, in the def2-TZVPD basis with density fitting, in SMD's continuum of water at 25 °C, with SMD18's radii for Br and I and at least 2 Å for each metal. Elements past Kr have def2's scalar-relativistic core potentials, and there is no other relativity, no spin–orbit coupling and no counterpoise correction. The second continuum is C-PCM, with 1.2 times the van der Waals radii (1.32 Å for H, and at least 2.4 Å for metals) and no surface tensions. The values in a vacuum are on the same structures. There most ions with two or more negative charges don't bind their last electrons, which only the basis holds in. CCSD(T) is a composite estimate of its basis limit in a vacuum, with ωB97M-V's solvation energy added: Hartree–Fock in quadruple zeta, MP2's correlation extrapolated from triple and quadruple zeta (both by PySCF), and Psi4's DLPNO-CCSD(T) less its local MP2 in triple zeta, with its normal cut-offs, but for a tight one on pairs and looser ones on triples. The bases are jun-cc-pV(n+d)Z for H, B to F and Al to Cl, cc-pwCVnZ for the d block, and aug-cc-pwCVnZ less its highest diffuse shell for the heavier p block, with core potentials from Cu on. The d block's outer cores and the heavier p block's d shells are correlated, and other cores are frozen. On 14 small reactions of ours, the local approximation was 0.014 eV (0.6% of their mean size) from canonical CCSD(T) on average, and at most 0.04 eV (3%), and bound every complex a little too weakly.", "charges_and_bond_orders": "Charges, Wiberg's bond orders (both in intrinsic atomic orbitals) and frontier levels are ωB97M-V's in SMD. Atoms are numbered by their lines in that point's own structure, and angles are in degrees.", "free_energies": "A free energy adds to each method's energy the zero-point and thermal terms of a rigid rotor and harmonic oscillator, with Grimme's free-rotor entropy for soft modes, at 1 mol/L. Each state is the lowest arrangement that was found for it, with no symmetry number or entropy of conformers, so values are for one bond. Changes of conformer and of hydrogen bonds, the moves of protons away from an intermediate's centre or within the reactants' and products' complexes, and a metal's uptake of water are all taken to be fast.", "barriers_and_rates": "The barrier is the largest rise in free energy along the path, from the separate reactants, their complex, or any intermediate that is reached before that rise's top. B3LYP-D4, with estimated thermal terms, judges which minima off the path are so reached. But where such a minimum seemed deep enough to raise the barrier, and its way in lay within about 30 kJ/mol of that top, ωB97M-V at 25 °C settles it for all methods. Every method's barrier is along the path that is lowest by ωB97M-V, which needn't be its own lowest. Rates are Eyring's, with no tunnelling or recrossing. The continuum is that of pure water at 25 °C at every temperature, which is a rough stand-in for a hot or concentrated bath, and its own entropy is counted in the energy. Bringing molecules together costs a gas's entropy here, so a barrier from the separate reactants probably grows too fast with temperature, by roughly 15 kJ/mol in 100 K, and these rates give no reliable activation energy."}, "known_errors": "These calculations missed their check against measurements, in every method. On 31 measured rates of molecules in water, ωB97M-V's barriers are 13 kJ/mol (17%) off on average, which is over a hundredfold in rate. It orders 49 of 53 clearly different pairs of molecules' rates rightly, but its differences are about as far off as the measured ones are large. Against 19 etch rates of Si, Ge and their compounds, each taken as one site's barrier, it's 27 kJ/mol (30%) off, and orders only 16 of 21 clear pairs rightly, so it doesn't predict selectivities. Its 22 activation energies are 30 kJ/mol (51%) too low on average. No molecule tested an oxidation, fluoride's attack on Si, or any bond of Si or Ge but Si–O, and nothing tested HfO₂, ZrO₂, a low-k film or any III–V compound but AlN. For bonds of Ge, ωB97M-V rightly makes SiGe slower than Si in TMAH, but with a barrier 40 kJ/mol (46%) too high. That of Ge in H₂O₂ is 57 (83%) too high, which wrongly makes it slower than Si there, though it really etches far faster. Water's own path also runs in such a bath, so a barrier above water's doesn't mean that this etchant slows the step. In our own tests, three new searches in place of the one, with an earlier and less thorough way of following them up, moved 102 barriers by 4 kJ/mol (6%) on average, 13 of them by over 10, and by at most 26. Converging and vibrating the structures again in a triple-zeta basis on every atom moved 21 smaller cases' barriers by 1.2 kJ/mol (1.4%) on average, and by at most 4. The forces leave out the grid's response. Adding it, on a finer grid, moved 34 structures' free energies by 0.3 kJ/mol on average (0.4% of a typical barrier), and by at most 3.", "separate_reactants": {"about": "The zero of every level is the cluster alone at 1 mol/L, and the etchant together with its waters at 1 mol/L, each in the continuum.", "cluster": {"centre": "Ge2", "centre's_charge": 1.03, "centre's_neighbours": [{"atoms": "Ge2–Ge5", "group": "GeH₃, which leaves", "length_ang": 2.455, "bond_order": 0.93, "charge": 0.29}, {"atoms": "Ge2–F1", "group": "F", "length_ang": 1.807, "bond_order": 0.6, "charge": -0.6, "hydrogen_bonds_accepted": 0, "angle_from_the_leaving_atom": 106}, {"atoms": "Ge2–F3", "group": "F", "length_ang": 1.807, "bond_order": 0.6, "charge": -0.6, "hydrogen_bonds_accepted": 0, "angle_from_the_leaving_atom": 107}, {"atoms": "Ge2–Ge4", "group": "GeH₃", "length_ang": 2.455, "bond_order": 0.93, "charge": 0.29, "angle_from_the_leaving_atom": 129}], "highest_filled_eV": -9.364, "lowest_empty_eV": 0.844}, "etchant_with_its_waters": {"molecules": "OH⁻ + 3 H₂O", "highest_filled_eV": -9.85}}, "mechanism": "associative: the centre takes a new group, and the bond breaks afterwards", "lowest_path_found": [{"point": "held point 1", "what": "No lower saddle was found for this part, in which Ge2–O6 forms. In its place this is the structure relaxed with Ge2–O6 held apart, from which DFT falls to the bonded side when it's let go.", "force_left_on_that_bond_eV_per_ang": 0.03, "free_energy_at_25_C_kJ_per_mol": {"ωB97M-V": 27.4, "PBE0-D3(BJ)": 31.3, "r²SCAN-D4": 25.9, "LC-ωPBE-D3(BJ)": 31.0, "ωB97M-V in C-PCM": 29.5}, "energy_without_thermal_terms_by_ωB97M-V_kJ_per_mol": -29.7, "centre": "Ge2", "centre's_charge": 1.0, "centre's_neighbours": [{"atoms": "Ge2–Ge5", "group": "GeH₃, which leaves", "length_ang": 2.456, "bond_order": 0.93, "charge": 0.3}, {"atoms": "Ge2–F1", "group": "F", "length_ang": 1.821, "bond_order": 0.58, "charge": -0.59, "hydrogen_bonds_accepted": 1, "angle_from_the_leaving_atom": 105}, {"atoms": "Ge2–F3", "group": "F", "length_ang": 1.815, "bond_order": 0.59, "charge": -0.6, "hydrogen_bonds_accepted": 0, "angle_from_the_leaving_atom": 105}, {"atoms": "Ge2–Ge4", "group": "GeH₃", "length_ang": 2.457, "bond_order": 0.93, "charge": 0.3, "angle_from_the_leaving_atom": 136}, {"atoms": "Ge2–O6", "group": "OH", "length_ang": 3.459, "bond_order": 0, "charge": -0.94, "hydrogen_bonds_accepted": 3, "angle_from_the_leaving_atom": 71}], "other_imaginary_modes_counted_as_real_per_cm": ["8i"]}, {"point": "intermediate 1", "what": "an adduct", "molecules": "Ge₃H₇OF₂⁻ + 3 H₂O", "free_energy_at_25_C_kJ_per_mol": {"ωB97M-V": -41.9, "PBE0-D3(BJ)": -33.1, "r²SCAN-D4": -41.0, "LC-ωPBE-D3(BJ)": -37.9, "ωB97M-V in C-PCM": -48.2}, "energy_without_thermal_terms_by_ωB97M-V_kJ_per_mol": -114.1, "centre": "Ge2", "centre's_charge": 0.99, "centre's_neighbours": [{"atoms": "Ge2–Ge5", "group": "GeH₃, which leaves", "length_ang": 2.445, "bond_order": 0.93, "charge": 0.24}, {"atoms": "Ge2–F1", "group": "F", "length_ang": 1.95, "bond_order": 0.41, "charge": -0.65, "hydrogen_bonds_accepted": 1, "angle_from_the_leaving_atom": 94}, {"atoms": "Ge2–F3", "group": "F", "length_ang": 2.025, "bond_order": 0.35, "charge": -0.67, "hydrogen_bonds_accepted": 1, "angle_from_the_leaving_atom": 90}, {"atoms": "Ge2–Ge4", "group": "GeH₃", "length_ang": 2.44, "bond_order": 0.93, "charge": 0.26, "angle_from_the_leaving_atom": 128}, {"atoms": "Ge2–O9", "group": "OH", "length_ang": 1.846, "bond_order": 0.69, "charge": -0.84, "hydrogen_bonds_accepted": 1, "angle_from_the_leaving_atom": 115}]}, {"point": "held point 2", "what": "No lower saddle was found for this part, in which Ge2–Ge5 breaks. In its place this is the structure relaxed with Ge2–Ge5 held apart, from which DFT falls to the bonded side when it's let go.", "force_left_on_that_bond_eV_per_ang": 0.02, "free_energy_at_25_C_kJ_per_mol": {"ωB97M-V": 53.0, "PBE0-D3(BJ)": 60.3, "r²SCAN-D4": 53.8, "LC-ωPBE-D3(BJ)": 74.4, "ωB97M-V in C-PCM": 41.5}, "energy_without_thermal_terms_by_ωB97M-V_kJ_per_mol": -14.2, "centre": "Ge2", "centre's_charge": 1.43, "centre's_neighbours": [{"atoms": "Ge2–Ge5", "group": "GeH₃, which leaves", "length_ang": 3.999, "bond_order": 0.03, "charge": -0.4}, {"atoms": "Ge2–F1", "group": "F", "length_ang": 1.786, "bond_order": 0.61, "charge": -0.59, "hydrogen_bonds_accepted": 0, "angle_from_the_leaving_atom": 72}, {"atoms": "Ge2–F3", "group": "F", "length_ang": 1.789, "bond_order": 0.61, "charge": -0.59, "hydrogen_bonds_accepted": 0, "angle_from_the_leaving_atom": 169}, {"atoms": "Ge2–Ge4", "group": "GeH₃", "length_ang": 2.447, "bond_order": 0.9, "charge": 0.32, "angle_from_the_leaving_atom": 72}, {"atoms": "Ge2–O6", "group": "OH", "length_ang": 1.777, "bond_order": 0.81, "charge": -0.85, "hydrogen_bonds_accepted": 1, "angle_from_the_leaving_atom": 86}], "other_imaginary_modes_counted_as_real_per_cm": ["12i"]}, {"point": "intermediate 2", "what": "an intermediate with the bond broken and a new group on the centre", "molecules": "Ge₂H₄OF₂ + GeH₃⁻ + 3 H₂O", "free_energy_at_25_C_kJ_per_mol": {"ωB97M-V": 47.1, "PBE0-D3(BJ)": 57.1, "r²SCAN-D4": 46.6, "LC-ωPBE-D3(BJ)": 68.8, "ωB97M-V in C-PCM": 29.2}, "energy_without_thermal_terms_by_ωB97M-V_kJ_per_mol": -17.0, "centre": "Ge2", "centre's_charge": 1.41, "centre's_neighbours": [{"atoms": "Ge2–Ge5", "group": "GeH₃, which leaves", "length_ang": 4.372, "bond_order": 0, "charge": -0.4}, {"atoms": "Ge2–F1", "group": "F", "length_ang": 1.786, "bond_order": 0.61, "charge": -0.59, "hydrogen_bonds_accepted": 0, "angle_from_the_leaving_atom": 124}, {"atoms": "Ge2–F3", "group": "F", "length_ang": 1.813, "bond_order": 0.56, "charge": -0.62, "hydrogen_bonds_accepted": 0, "angle_from_the_leaving_atom": 131}, {"atoms": "Ge2–Ge4", "group": "GeH₃", "length_ang": 2.437, "bond_order": 0.91, "charge": 0.32, "angle_from_the_leaving_atom": 84}, {"atoms": "Ge2–O6", "group": "OH", "length_ang": 1.79, "bond_order": 0.78, "charge": -0.83, "hydrogen_bonds_accepted": 1, "angle_from_the_leaving_atom": 46}], "imaginary_modes_counted_as_real_per_cm": ["19i"]}, {"point": "saddle 1", "what": "Between the two ends of its descents, H20 moves from O8 to Ge5.", "unstable_mode_per_cm": "1285i", "that_mode_mostly_changes": ["O8–H20", "Ge5–H20"], "free_energy_at_25_C_kJ_per_mol": {"ωB97M-V": 64.1, "PBE0-D3(BJ)": 63.4, "r²SCAN-D4": 50.5, "LC-ωPBE-D3(BJ)": 74.4, "ωB97M-V in C-PCM": 49.1}, "energy_without_thermal_terms_by_ωB97M-V_kJ_per_mol": 18.3, "centre": "Ge2", "centre's_charge": 1.41, "centre's_neighbours": [{"atoms": "Ge2–Ge5", "group": "GeH₃, which leaves", "length_ang": 4.261, "bond_order": 0, "charge": -0.12}, {"atoms": "Ge2–F1", "group": "F", "length_ang": 1.796, "bond_order": 0.59, "charge": -0.6, "hydrogen_bonds_accepted": 0, "angle_from_the_leaving_atom": 80}, {"atoms": "Ge2–F3", "group": "F", "length_ang": 1.796, "bond_order": 0.59, "charge": -0.6, "hydrogen_bonds_accepted": 0, "angle_from_the_leaving_atom": 81}, {"atoms": "Ge2–Ge4", "group": "GeH₃", "length_ang": 2.442, "bond_order": 0.91, "charge": 0.3, "angle_from_the_leaving_atom": 159}, {"atoms": "Ge2–O8", "group": "OH", "length_ang": 1.75, "bond_order": 0.89, "charge": -0.88, "hydrogen_bonds_accepted": 2, "angle_from_the_leaving_atom": 38}], "other_changing_bonds": [{"atoms": "Ge5–H20", "length_ang": 1.847, "bond_order": 0.54}, {"atoms": "O8–H20", "length_ang": 1.241, "bond_order": 0.39}], "other_imaginary_modes_counted_as_real_per_cm": ["10i"]}, {"point": "the products' complex", "molecules": "Ge₂H₅O₂F₂⁻ + GeH₄ + 2 H₂O", "free_energy_at_25_C_kJ_per_mol": {"ωB97M-V": -56.4, "PBE0-D3(BJ)": -34.5, "r²SCAN-D4": -52.0, "LC-ωPBE-D3(BJ)": -51.7, "ωB97M-V in C-PCM": -70.3}, "energy_without_thermal_terms_by_ωB97M-V_kJ_per_mol": -120.1, "centre": "Ge2", "centre's_charge": 1.41, "centre's_neighbours": [{"atoms": "Ge2–Ge5", "group": "GeH₄, which leaves", "length_ang": 4.24, "bond_order": 0, "charge": 0.38}, {"atoms": "Ge2–F1", "group": "F", "length_ang": 1.903, "bond_order": 0.45, "charge": -0.68, "hydrogen_bonds_accepted": 0}, {"atoms": "Ge2–F3", "group": "F", "length_ang": 1.942, "bond_order": 0.4, "charge": -0.65, "hydrogen_bonds_accepted": 1}, {"atoms": "Ge2–Ge4", "group": "GeH₃", "length_ang": 2.434, "bond_order": 0.9, "charge": 0.23}, {"atoms": "Ge2–O6", "group": "OH", "length_ang": 1.833, "bond_order": 0.68, "charge": -0.85, "hydrogen_bonds_accepted": 1}, {"atoms": "Ge2–O9", "group": "OH", "length_ang": 1.814, "bond_order": 0.73, "charge": -0.88, "hydrogen_bonds_accepted": 0}], "imaginary_modes_counted_as_real_per_cm": ["13i"]}], "barrier": {"at_25_C_kJ_per_mol": {"ωB97M-V": 106.0, "PBE0-D3(BJ)": 96.5, "r²SCAN-D4": 94.8, "LC-ωPBE-D3(BJ)": 112.3, "ωB97M-V in C-PCM": 97.3}, "range_over_the_methods_kJ_per_mol": 17.5, "that_range_as_percent_of_ωB97M-V's_barrier": 17, "by_ωB97M-V_it_runs": "from intermediate 1 to saddle 1", "its_parts_by_ωB97M-V_kJ_per_mol": {"energy_in_a_vacuum": 125.0, "the_continuum": 7.4, "zero_point_energy": -20.6, "thermal_enthalpy": 0.6, "minus_T_times_entropy": -6.4}, "the_same_rise_by_the_structures'_B3LYP-D4_kJ_per_mol": 101.5}, "rates": [{"celsius": 25, "barrier_by_ωB97M-V_kJ_per_mol": 106.0, "log10_of_the_rate_per_second_with_1_mol_per_L_of_etchant": {"ωB97M-V": -5.8, "PBE0-D3(BJ)": -4.1, "r²SCAN-D4": -3.8, "LC-ωPBE-D3(BJ)": -6.9, "ωB97M-V in C-PCM": -4.3}, "log10_of_the_dilute_rate_constant_from_the_separate_reactants_by_ωB97M-V_L_per_mol_s": 1.6}, {"celsius": 80, "barrier_by_ωB97M-V_kJ_per_mol": 105.2, "log10_of_the_rate_per_second_with_1_mol_per_L_of_etchant": {"ωB97M-V": -2.7, "PBE0-D3(BJ)": -1.3, "r²SCAN-D4": -1.2, "LC-ωPBE-D3(BJ)": -3.8, "ωB97M-V in C-PCM": -1.4}}], "no_reactants'_complex": "By ωB97M-V at 25 °C, the lowest that was found lies above both the separate reactants and a saddle or held point that leads on from it, so it's left out, and the path starts from the separate reactants.", "net_reaction": {"about": "That bond's reaction with the neutral reagent, between separate molecules in the continuum with no explicit water, each at 1 mol/L but for water, which is pure. Against eight measured equilibria, ωB97M-V's net reactions are 28 kJ/mol (109%) too favourable for the four in which HF replaces a borate's OH, and 6 (47%) off on average for the rest.", "smiles": "O + [F][Ge]([F])([GeH3])[GeH3] >> [GeH4] + [OH][Ge]([F])([F])[GeH3]", "free_energy_at_25_C_kJ_per_mol": {"ωB97M-V": -24.4, "PBE0-D3(BJ)": -12.7, "r²SCAN-D4": -24.2, "LC-ωPBE-D3(BJ)": -21.0, "CCSD(T)": -20.1, "ωB97M-V in C-PCM": -26.5}, "energy_without_thermal_terms_by_ωB97M-V_kJ_per_mol": -4.3}, "other_saddles_or_held_points": {"about": "These are the structures' own B3LYP-D4 energies, with no thermal terms, above the separate reactants. None is on the paths above.", "list": [{"between": ["the products' complex", "an intermediate with the bond broken and a new group on the centre"], "is_a_saddle": true, "energy_kJ_per_mol": 24.1, "changing_bonds_ang": ["Ge–H 1.97", "O–H 1.15"]}, {"between": ["the products' complex", "an intermediate with the bond broken and a new group on the centre"], "is_a_saddle": true, "energy_kJ_per_mol": 25.0, "changing_bonds_ang": ["Ge–H 1.85", "O–H 1.25"]}, {"between": ["an intermediate with the bond broken and a new group on the centre", "an intermediate with the bond broken and a new group on the centre"], "is_a_saddle": true, "energy_kJ_per_mol": 31.2, "changing_bonds_ang": ["O–H 1.22", "O–H 1.20"]}, {"between": ["intermediate 1", "an intermediate with the bond broken and a new group on the centre"], "is_a_saddle": true, "energy_kJ_per_mol": 56.4, "changing_bonds_ang": ["Ge–Ge 3.85", "Ge–O 1.93"]}]}, "starts_in_the_search": 8671, "series": ["Ge–GeH₃, with F or GeH₃ on the centre, in which what changes is the number of GeH₃ groups on the centre", "Ge(GeH₃)–GeH₃, with H or F on the centre, in which what changes is the number of F groups on the centre", "Ge(GeH₃)–GeH₃, with OH or F on the centre, in which what changes is the number of F groups on the centre", "MF₂ with two M′H₃ groups, one of which leaves, in which what changes is the elements M and M′", "Ge(GeH₃)F₂–GeH₃ with each etchant"], "structures_ang": {"the separate cluster": ["F -1.348 -1.627 0.920", "Ge -0.635 -0.184 0.097", "F -2.189 0.603 -0.383", "Ge 0.339 1.225 1.854", "Ge 0.407 -1.009 -1.967", "H 1.522 0.460 2.466", "H 0.814 2.527 1.192", "H -0.747 1.502 2.905", "H 0.814 0.211 -2.806", "H 1.641 -1.832 -1.566", "H -0.620 -1.877 -2.711"], "held point 1": ["F -0.297 -1.609 -2.360", "Ge -0.508 0.138 -1.890", "F -0.851 0.755 -3.562", "Ge 1.763 0.960 -1.438", "Ge -2.678 0.227 -0.742", "O -0.071 -0.633 1.453", "O 0.013 1.982 1.457", "O 1.998 -0.652 3.055", "O 0.725 -2.741 0.104", "H 2.315 0.318 -0.162", "H 2.595 0.550 -2.667", "H 1.696 2.489 -1.321", "H -2.682 1.396 0.251", "H -3.741 0.442 -1.835", "H -2.894 -1.115 -0.031", "H -0.883 -0.886 1.915", "H -0.048 0.969 1.431", "H -0.597 2.281 0.769", "H 1.178 -0.642 2.457", "H 2.130 0.273 3.307", "H 0.433 -2.573 -0.807", "H 0.403 -1.927 0.615"], "intermediate 1": ["F 0.799 1.480 -1.428", "Ge -0.272 -0.075 -0.944", "F -1.164 -1.807 -0.389", "Ge -1.045 -0.492 -3.220", "Ge -1.438 1.094 0.860", "O 2.127 2.603 0.659", "O -0.700 -2.415 2.170", "O 2.199 0.075 1.939", "O 1.312 -0.892 -0.464", "H -0.507 -1.855 -3.702", "H -0.577 0.606 -4.196", "H -2.587 -0.544 -3.233", "H -2.917 0.657 0.889", "H -0.800 0.735 2.219", "H -1.376 2.622 0.672", "H 1.120 -1.828 -0.289", "H -0.888 -2.206 1.224", "H -0.451 -1.560 2.552", "H 2.212 1.797 1.214", "H 1.420 0.051 2.516", "H 1.650 2.271 -0.132", "H 1.881 -0.316 1.085"], "held point 2": ["F -0.807 1.955 -1.407", "Ge -1.875 0.916 -0.423", "F -3.168 2.122 -0.155", "Ge -2.698 -1.081 -1.573", "Ge 1.276 -1.283 -1.535", "O -1.127 0.926 1.188", "O 2.643 0.037 1.772", "O 1.191 2.394 1.564", "O 0.188 -1.351 1.663", "H -1.953 -1.140 -2.907", "H -2.391 -2.256 -0.644", "H -4.206 -0.847 -1.751", "H 1.881 -2.480 -2.413", "H 2.719 -0.784 -1.016", "H 1.229 -0.248 -2.754", "H -0.689 0.051 1.413", "H 2.198 0.917 1.713", "H 2.801 -0.213 0.844", "H 1.121 2.880 2.401", "H 0.310 1.971 1.439", "H 0.295 -1.536 0.696", "H 1.060 -0.951 1.886"], "intermediate 2": ["F 0.503 -1.799 1.896", "Ge 1.419 -0.952 0.619", "F 2.531 -2.357 0.340", "Ge 2.821 0.949 1.221", "Ge -0.374 1.881 -2.188", "O 0.481 -1.137 -0.894", "O -1.915 -2.461 -0.547", "O -2.703 -0.672 1.377", "O -0.374 0.785 1.178", "H 4.277 0.537 0.969", "H 2.549 1.234 2.702", "H 2.374 2.098 0.313", "H -0.676 3.363 -1.669", "H -1.490 1.906 -3.330", "H 0.826 2.315 -3.148", "H 0.177 -0.249 -1.244", "H -2.417 -2.390 -1.372", "H -1.047 -2.028 -0.735", "H -2.499 -1.365 0.700", "H -2.775 -1.153 2.215", "H -0.473 1.216 0.302", "H -1.217 0.279 1.296"], "saddle 1": ["F -2.236 1.895 -0.118", "Ge -1.548 0.265 -0.426", "F -1.986 0.152 -2.164", "Ge -2.648 -1.457 0.912", "Ge 1.583 2.672 -2.025", "O 1.414 -1.977 -0.694", "O 1.024 -2.335 2.084", "O 0.191 0.461 -0.383", "O 1.084 0.489 2.211", "H -2.295 -1.152 2.371", "H -2.070 -2.795 0.441", "H -4.153 -1.346 0.642", "H 1.049 2.974 -3.478", "H 1.589 4.134 -1.434", "H 3.120 2.505 -2.336", "H 0.985 -1.085 -0.648", "H 1.151 -2.360 1.111", "H 1.021 -1.371 2.274", "H 0.848 -2.492 -1.290", "H 0.720 1.358 -1.057", "H 0.766 0.544 1.275", "H 0.390 0.920 2.732"], "the products' complex": ["F 2.362 -1.093 0.219", "Ge 0.563 -0.591 0.585", "F -1.245 -0.181 1.164", "Ge 0.219 0.306 -1.651", "Ge 1.356 3.569 0.782", "O 0.170 -2.348 0.931", "O -1.497 -3.368 -1.010", "O -3.208 -1.194 -0.424", "O 1.175 0.302 2.041", "H -1.056 1.163 -1.717", "H 1.440 1.148 -2.059", "H 0.086 -0.891 -2.613", "H 1.416 3.608 2.319", "H 1.416 5.009 0.238", "H 2.552 2.771 0.237", "H 0.990 -2.863 0.860", "H -1.053 -3.188 -1.853", "H -0.869 -3.034 -0.322", "H -2.561 -0.757 0.171", "H -2.719 -1.992 -0.720", "H 0.044 2.910 0.331", "H 0.420 0.713 2.491"]}, "run_times": ["search by a learned potential (OrbMol-v2) plus a model of solvation, 3 runs (11 to 22 atoms): 63 to 1,058 s each on 16 vCPUs (AMD EPYC).", "convergence of saddles, with the descents to their ends, by B3LYP-D4 in C-PCM water, in PySCF, 8 runs (22 atoms): 434 to 1,363 s each on 8 vCPUs (AMD EPYC, Intel Xeon).", "relaxation of the lowest candidates by B3LYP-D4 in C-PCM water, in PySCF, 5 runs (22 atoms): 102 to 442 s each on 8 vCPUs (AMD EPYC).", "vibrations by B3LYP-D4 in C-PCM water, in PySCF, 8 runs (11 to 22 atoms): 109 to 920 s each on 16 vCPUs (AMD EPYC, Intel Xeon).", "def2-TZVPD single points in PySCF, in four functionals in SMD water, and in ωB97M-V also in C-PCM and a vacuum, 13 runs (3 to 22 atoms): 18 to 938 s each on 4 vCPUs (AMD EPYC).", "relaxation of the lowest candidates by B3LYP-D4 in C-PCM water, in PySCF, 5 runs (3 to 11 atoms): 17 to 259 s each on 4 vCPUs (AMD EPYC).", "vibrations by B3LYP-D4 in C-PCM water, in PySCF, 4 runs (3 to 11 atoms): 7 to 174 s each on 4 vCPUs (AMD EPYC).", "search by a learned potential (OrbMol-v2) plus a model of solvation, 3 runs (3 to 9 atoms): 10 to 168 s each on 4 vCPUs (AMD EPYC)."]}